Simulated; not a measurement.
{"material": "TiAl(101) on TeO₂(100) (paratellurite structure)", "family": "metal films on ceramics with which they would react", "design": {"metal": "TiAl(101)", "substrate": "TeO2(100)"}, "interface": "TiAl(101) on TeO₂(100) (paratellurite structure)", "metal_structure": "L1₀", "model": "A clean film on a clean face, at 0 K. It is strained to a common cell with at least six of its atoms to a layer, and never to a smaller one or a multiple of that, even where the two lattices match, so it usually meets the face at many different sites. The work of adhesion is the work to part them, or twice the metal's surface energy if that is less. The contact angle follows from it by the Young–Dupré equation.", "method": "r²SCAN+rVV10 with PAW at 450 eV, in the DFT code. The learned potential PET-MAD searched for the face's reconstruction and the film's placing, and DFT relaxed the lowest that it found, with the ceramic's lower half held and the film's outer layers rigid. There is no dipole correction. Each material's crystal and surface energy, and an insulator's band edges, were calculated once beforehand, and aren't among this design's timed runs.", "check_against_measurements": {"summary": "This method failed its check. On 45 pairs that would react, changes in the work of adhesion were 1.3 J/m² from those of liquid drops, mostly read at second hand, where 0.45 was allowed and predicting none gives 0.94. Under half of the large changes had the right sign. The drops' works were divided by 0.78, for temperature. A real drop lies on the products of its reaction, while this film lies on the unreacted crystal. The angle was not scored, and the height and any barrier are unchecked.", "properties": {}}, "warnings": ["The film is perfectly ordered, and none of its elements is let gather at a face. Its contact angle is only formal."], "caution": "Some of these results are doubtful; see the notes after them.", "work_of_adhesion_J_per_m2": 4.09, "work_to_part_J_per_m2": 4.4, "work_to_part_before_sides_relax_J_per_m2": 12.46, "work_to_part_by_PET_MAD_J_per_m2": 4.24, "given_back_as_sides_relax_J_per_m2": {"film": 1.25, "ceramic": 6.8}, "contact_angle_degrees": 0, "metal_surface_energy_J_per_m2": 2.05, "ceramic_surface_energy_mean_of_both_faces_J_per_m2": 0.66, "first_layer_above_highest_ceramic_atom_angstrom": 0.41, "first_layer_to_nearest_ceramic_atom": {"Al–Te": {"least_angstrom": 2.6, "mean_angstrom": 3.35, "film_atoms": 8, "film_atoms_near_the_least": 3, "near_means_within_angstrom": 0.35}, "Al–O": {"least_angstrom": 1.79, "mean_angstrom": 2.19, "film_atoms": 8, "film_atoms_near_the_least": 6, "near_means_within_angstrom": 0.35}, "Ti–Te": {"least_angstrom": 2.72, "mean_angstrom": 2.97, "film_atoms": 8, "film_atoms_near_the_least": 6, "near_means_within_angstrom": 0.35}, "Ti–O": {"least_angstrom": 1.84, "mean_angstrom": 1.9, "film_atoms": 8, "film_atoms_near_the_least": 8, "near_means_within_angstrom": 0.35}}, "in_the_top_angstrom_of_a_cell_of_the_bare_face": "1 Te and 3 O", "area_angstrom2": 109.6, "film_principal_strains": [0.0197, -0.0294], "angle_as_laid_between_film_shortest_in_plane_bond_and_face_shortest_repeat_degrees": 90.0, "k_mesh": [5, 1, 1], "electron_barrier_with_HSE06_edges_eV": 1.21, "ceramic_HSE06_gap_on_its_mesh_eV": 4.25, "barrier_range_over_the_middle_atoms_eV": 2.16, "barrier_definition": "The bulk's HSE06 conduction edge, lined up on the electrostatic potential at the slab's middle atoms, less the slab's r²SCAN+rVV10 Fermi level. The range is the span of those atoms' line-ups. That span is between single sites of a thin, relaxed slab, and isn't the mean's error. In 173 test designs the innermost atoms alone moved the mean by at most about 0.25 eV.", "bulk_HSE06_and_r2SCAN_edges_seconds_on_16_CPUs": 32, "crystals": ["TeO₂ is indexed in P41212, with a = 4.788 Å, c = 7.630 Å, as DFT relaxed it. It started from the Crystallography Open Database's entry 1530871, which PET-MAD relaxed first.", "TiAl is indexed in P4/mmm, with a = 2.806 Å, c = 4.057 Å, as DFT relaxed it. It started from the Materials Project's entry mp-1953, which PET-MAD relaxed first."], "structure_relaxed_by_PET_MAD": {"cell_angstrom": [[4.788, 0.0, 0.0], [0.0, 22.89, 0.0], [0.0, 0.0, 29.831]], "elements": ["Te", "Te", "Te", "O", "O", "O", "O", "O", "O", "O", "O", "O", "O", "O", "O", "Te", "Te", "Te", "Te", "Te", "Te", "O", "O", "O", "O", "O", "O", "O", "O", "O", "O", "O", "O", "Te", "Te", "Te", "Te", "Te", "Te", "O", "O", "O", "O", "O", "O", "O", "O", "O", "O", "O", "O", "Te", "Te", "Te", "Te", "Te", "Te", "O", "O", "O", "O", "O", "O", "O", "O", "O", "O", "O", "O", "Te", "Te", "Te", "Ti", "Ti", "Ti", "Ti", "Ti", "Ti", "Ti", "Ti", "Al", "Al", "Al", "Al", "Al", "Al", "Al", "Al", "Ti", "Ti", "Ti", "Ti", "Ti", "Ti", "Ti", "Ti", "Al", "Al", "Al", "Al", "Al", "Al", "Al", "Al", "Ti", "Ti", "Ti", "Ti", "Ti", "Ti", "Ti", "Ti", "Al", "Al", "Al", "Al", "Al", "Al", "Al", "Al", "Ti", "Ti", "Ti", "Ti", "Ti", "Ti", "Ti", "Ti", "Al", "Al", "Al", "Al", "Al", "Al", "Al", "Al"], "positions_angstrom": [[2.268, 5.615, 5.5], [2.268, 13.245, 5.5], [2.268, 20.875, 5.5], [0.797, 4.493, 5.656], [0.797, 12.123, 5.656], [0.797, 19.753, 5.656], [4.025, 2.267, 6.436], [4.025, 9.897, 6.436], [4.025, 17.527, 6.436], [1.636, 7.189, 6.24], [1.636, 14.819, 6.24], [1.636, 22.449, 6.24], [3.284, 5.097, 7.035], [3.284, 12.727, 7.035], [3.284, 20.357, 7.035], [4.62, 3.647, 7.432], [4.62, 11.277, 7.432], [4.62, 18.907, 7.432], [0.097, 0.07, 7.74], [0.097, 7.7, 7.74], [0.097, 15.33, 7.74], [1.249, 1.454, 8.291], [1.249, 9.084, 8.291], [1.249, 16.714, 8.291], [3.131, 3.333, 8.88], [3.131, 10.963, 8.88], [3.131, 18.594, 8.88], [0.726, 6.246, 8.774], [0.726, 13.876, 8.774], [0.726, 21.506, 8.774], [3.635, 0.489, 9.389], [3.635, 8.119, 9.389], [3.635, 15.749, 9.389], [2.509, 1.908, 9.929], [2.509, 9.538, 9.929], [2.509, 17.168, 9.929], [2.217, 5.748, 10.145], [2.273, 13.361, 10.115], [2.266, 20.962, 10.067], [1.025, 4.318, 10.699], [1.072, 11.905, 10.617], [1.021, 19.563, 10.515], [3.982, 2.387, 11.39], [3.994, 10.012, 11.38], [4.177, 17.559, 11.322], [1.569, 7.168, 11.338], [1.574, 14.743, 11.261], [1.648, 22.311, 11.323], [3.401, 5.205, 11.882], [3.434, 12.816, 11.766], [3.381, 20.285, 11.816], [4.681, 3.877, 12.305], [4.76, 11.516, 12.237], [4.81, 19.091, 12.183], [0.314, 23.004, 12.64], [0.524, 7.998, 12.797], [0.65, 15.494, 12.882], [1.275, 1.621, 12.967], [1.375, 9.622, 12.734], [1.721, 16.976, 12.822], [4.912, 6.212, 16.383], [5.215, 12.146, 16.759], [6.894, 20.359, 16.199], [1.66, 7.369, 14.215], [1.576, 14.356, 14.122], [0.967, 21.917, 14.086], [4.849, 0.578, 16.332], [5.034, 9.0, 16.447], [4.868, 14.704, 16.443], [2.204, 3.418, 15.271], [2.722, 11.197, 14.916], [4.729, 17.746, 15.279], [5.949, 4.858, 17.35], [6.152, 7.546, 16.037], [6.037, 10.487, 17.208], [6.189, 13.537, 15.799], [5.81, 16.152, 17.344], [5.869, 19.214, 17.315], [5.902, 21.933, 15.939], [5.911, 24.746, 17.276], [3.591, 3.368, 17.53], [3.397, 6.236, 17.426], [3.489, 9.002, 17.456], [3.559, 12.067, 17.468], [3.306, 14.773, 17.387], [3.378, 17.659, 17.519], [3.531, 20.598, 17.382], [3.347, 23.336, 17.376], [2.785, 4.805, 19.708], [2.744, 7.651, 19.689], [2.8, 10.515, 19.639], [2.742, 13.365, 19.708], [2.762, 16.199, 19.7], [2.757, 19.137, 19.694], [2.715, 21.978, 19.695], [2.766, 24.805, 19.681], [5.19, 3.355, 19.714], [5.156, 6.226, 19.713], [5.168, 9.098, 19.702], [5.178, 11.917, 19.739], [5.142, 14.788, 19.713], [5.154, 17.679, 19.671], [5.149, 20.546, 19.695], [5.133, 23.394, 19.689], [4.381, 4.79, 22.023], [4.381, 7.651, 22.023], [4.381, 10.513, 22.023], [4.381, 13.374, 22.023], [4.381, 16.235, 22.023], [4.381, 19.096, 22.023], [4.381, 21.958, 22.023], [4.381, 24.819, 22.023], [6.775, 3.36, 22.023], [6.775, 6.221, 22.023], [6.775, 9.082, 22.023], [6.775, 11.943, 22.023], [6.775, 14.804, 22.023], [6.775, 17.666, 22.023], [6.775, 20.527, 22.023], [6.775, 23.388, 22.023], [5.931, 4.79, 24.331], [5.931, 7.651, 24.331], [5.931, 10.513, 24.331], [5.931, 13.374, 24.331], [5.931, 16.235, 24.331], [5.931, 19.096, 24.331], [5.931, 21.958, 24.331], [5.931, 24.819, 24.331], [3.537, 3.36, 24.331], [3.537, 6.221, 24.331], [3.537, 9.082, 24.331], [3.537, 11.943, 24.331], [3.537, 14.804, 24.331], [3.537, 17.666, 24.331], [3.537, 20.527, 24.331], [3.537, 23.388, 24.331]]}, "structure_relaxed_by_DFT": {"cell_angstrom": [[4.788, 0.0, 0.0], [0.0, 22.89, 0.0], [0.0, 0.0, 29.831]], "elements": ["Te", "Te", "Te", "O", "O", "O", "O", "O", "O", "O", "O", "O", "O", "O", "O", "Te", "Te", "Te", "Te", "Te", "Te", "O", "O", "O", "O", "O", "O", "O", "O", "O", "O", "O", "O", "Te", "Te", "Te", "Te", "Te", "Te", "O", "O", "O", "O", "O", "O", "O", "O", "O", "O", "O", "O", "Te", "Te", "Te", "Te", "Te", "Te", "O", "O", "O", "O", "O", "O", "O", "O", "O", "O", "O", "O", "Te", "Te", "Te", "Ti", "Ti", "Ti", "Ti", "Ti", "Ti", "Ti", "Ti", "Al", "Al", "Al", "Al", "Al", "Al", "Al", "Al", "Ti", "Ti", "Ti", "Ti", "Ti", "Ti", "Ti", "Ti", "Al", "Al", "Al", "Al", "Al", "Al", "Al", "Al", "Ti", "Ti", "Ti", "Ti", "Ti", "Ti", "Ti", "Ti", "Al", "Al", "Al", "Al", "Al", "Al", "Al", "Al", "Ti", "Ti", "Ti", "Ti", "Ti", "Ti", "Ti", "Ti", "Al", "Al", "Al", "Al", "Al", "Al", "Al", "Al"], "positions_angstrom": [[2.268, 5.615, 5.5], [2.268, 13.245, 5.5], [2.268, 20.875, 5.5], [0.797, 4.493, 5.656], [0.797, 12.123, 5.656], [0.797, 19.753, 5.656], [4.025, 2.267, 6.436], [4.025, 9.897, 6.436], [4.025, 17.527, 6.436], [1.636, 7.189, 6.24], [1.636, 14.819, 6.24], [1.636, 22.449, 6.24], [3.284, 5.097, 7.035], [3.284, 12.727, 7.035], [3.284, 20.357, 7.035], [4.62, 3.647, 7.432], [4.62, 11.277, 7.432], [4.62, 18.907, 7.432], [0.097, 0.07, 7.74], [0.097, 7.7, 7.74], [0.097, 15.33, 7.74], [1.249, 1.454, 8.291], [1.249, 9.084, 8.291], [1.249, 16.714, 8.291], [3.131, 3.333, 8.88], [3.131, 10.963, 8.88], [3.131, 18.594, 8.88], [0.726, 6.246, 8.774], [0.726, 13.876, 8.774], [0.726, 21.506, 8.774], [3.635, 0.489, 9.389], [3.635, 8.119, 9.389], [3.635, 15.749, 9.389], [2.509, 1.908, 9.929], [2.509, 9.538, 9.929], [2.509, 17.168, 9.929], [2.318, 5.594, 10.151], [2.293, 13.326, 10.172], [2.238, 20.93, 10.079], [1.253, 4.186, 10.602], [1.109, 11.889, 10.676], [1.041, 19.509, 10.474], [4.062, 2.311, 11.23], [3.925, 10.055, 11.346], [4.136, 17.555, 11.285], [1.68, 7.14, 11.299], [1.592, 14.727, 11.257], [1.583, 22.209, 11.353], [3.596, 5.272, 11.747], [3.495, 12.836, 11.748], [3.402, 20.258, 11.775], [4.257, 3.666, 12.611], [4.747, 11.455, 12.277], [4.8, 19.045, 12.202], [0.103, 22.879, 12.506], [0.473, 7.828, 12.597], [0.562, 15.469, 12.821], [1.069, 1.364, 13.146], [1.243, 9.504, 12.671], [1.648, 16.94, 12.771], [4.784, 6.153, 16.342], [5.062, 12.076, 16.597], [6.74, 20.318, 16.108], [1.493, 7.229, 14.105], [1.435, 14.27, 14.023], [0.509, 21.627, 13.922], [4.656, 0.452, 16.238], [4.9, 8.922, 16.361], [4.746, 14.659, 16.34], [1.959, 3.318, 15.205], [2.593, 11.112, 14.802], [4.51, 17.683, 15.153], [5.788, 4.793, 17.277], [6.036, 7.483, 15.908], [5.884, 10.406, 17.125], [6.068, 13.479, 15.722], [5.703, 16.091, 17.249], [5.724, 19.108, 17.216], [5.61, 21.769, 15.747], [5.717, 24.628, 17.179], [3.409, 3.282, 17.441], [3.261, 6.174, 17.344], [3.346, 8.944, 17.324], [3.433, 11.967, 17.342], [3.202, 14.692, 17.302], [3.218, 17.581, 17.406], [3.362, 20.508, 17.288], [3.18, 23.218, 17.305], [2.662, 4.739, 19.599], [2.631, 7.594, 19.62], [2.704, 10.443, 19.519], [2.612, 13.275, 19.602], [2.638, 16.113, 19.578], [2.62, 19.057, 19.566], [2.563, 21.885, 19.611], [2.627, 24.721, 19.575], [5.029, 3.274, 19.588], [5.021, 6.166, 19.621], [5.04, 9.022, 19.592], [5.053, 11.837, 19.627], [5.011, 14.699, 19.607], [4.999, 17.589, 19.558], [4.997, 20.479, 19.559], [4.983, 23.312, 19.593], [4.249, 4.712, 21.903], [4.249, 7.574, 21.903], [4.249, 10.435, 21.903], [4.249, 13.296, 21.903], [4.249, 16.157, 21.903], [4.249, 19.019, 21.903], [4.249, 21.88, 21.903], [4.249, 24.741, 21.903], [6.643, 3.282, 21.903], [6.643, 6.143, 21.903], [6.643, 9.004, 21.903], [6.643, 11.865, 21.903], [6.643, 14.727, 21.903], [6.643, 17.588, 21.903], [6.643, 20.449, 21.903], [6.643, 23.31, 21.903], [5.798, 4.712, 24.211], [5.798, 7.574, 24.211], [5.798, 10.435, 24.211], [5.798, 13.296, 24.211], [5.798, 16.157, 24.211], [5.798, 19.019, 24.211], [5.798, 21.88, 24.211], [5.798, 24.741, 24.211], [3.404, 3.282, 24.211], [3.404, 6.143, 24.211], [3.404, 9.004, 24.211], [3.404, 11.865, 24.211], [3.404, 14.727, 24.211], [3.404, 17.588, 24.211], [3.404, 20.449, 24.211], [3.404, 23.31, 24.211]]}, "work_of_adhesion_is_capped": "The calculated work to part is larger than the metal's own work of cohesion, so the work of adhesion is the latter. The work to part is the interface's, and a margin of under about 0.1 J/m² doesn't settle which would break first.", "notes_on_the_results": {"warnings": ["This interface has reacted: the film has pulled 6 O and 3 Te out of place, breaking each one's shortest bond to the ceramic. So these works are not those of an intact interface.", "The first layer has been pulled out of shape. For 3 of its 8 Ti, the nearest atom of the film's other layers is 3.96 to 4.11 Å away, against 2.78 Å as it was laid. Parting the film just behind that layer wasn't calculated.", "The ceramic's top, from which the height is taken, is at its highest O, and 2.05 Å above the bare face's. Of the atoms in its outer 1 Å, 9 of 9 O have risen by 0.37 to 2.75 Å and 3 of 3 Te have risen by 0.26 to 0.66 Å.", "Relaxed from where they part, the two sides would give 5.38 J/m². The work to part is less, since a side lies lower when it's relaxed as it was first made.", "The ceramic itself would cleave for less than the work of adhesion, at 1.31 J/m².", "In every placing that PET-MAD tried, some atom left its layer, so this interface is not abrupt.", "By PET-MAD's energies of known phases, these two would react, by 1.71 eV an atom. This is their contact before any new phase has grown."]}, "run_times": ["search of a film's placings with PET-MAD (136 atoms): 369 s on 16 vCPUs (AMD EPYC).", "r²SCAN+rVV10 relaxation of a slab, 8 runs (64 to 136 atoms): 45 to 1,260 s each on 16 vCPUs (AMD EPYC, Intel Xeon).", "r²SCAN+rVV10 levels of a slab (136 atoms): 81 s on 16 vCPUs (Intel Xeon)."]}